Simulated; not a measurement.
{"formula": "SrFe2(P2O7)2", "space_group": "P-1", "property": "surface energy and band edges", "of": {"face": "(0 1 0)", "termination": "half a plane of SrFe, with O at 0.69 Å beneath it as cut"}, "method": {"name": "r²SCAN+U (U = 2.5 eV on Fe) on a slab", "program": "dft"}, "notes": ["The cut leaves half of one plane on each side, and a face that ends in a whole plane can have very different values.", "The cut breaks 10.6 Sr–O (2.49 to 3.14 Å) and 7.9 Fe–O (1.95 to 2.10 Å) bonds per nm², for the two new faces together.", "With a U, the d or f electrons at a face may have several states, and no other was sought.", "The slab is bare and stoichiometric. A learned potential (PET-OMat) chose its cut and starting positions, from which r²SCAN+U relaxed it, with its middle held.", "The remaining notes are on the crystal's structure and ground state.", "In our tests on oxides, the gap in r²SCAN with a U missed measured ones by 0.5 eV on average, and was about as often too wide as too narrow.", "r²SCAN+U can choose the wrong magnetic order, or give one to a crystal that really has none."], "caution": "Some of these results are doubtful; see the notes after them.", "structure": {"cell": {"a": 4.815, "b": 7.146, "c": 7.849, "alpha": 89.91, "beta": 87.62, "gamma": 72.87}, "sites": [["Sr", "1a", 0, 0, 0], ["Fe", "1b", 0, 0, 0.5], ["Fe", "1e", 0.5, 0.5, 0], ["P", "2i", 0.036, 0.3796, 0.2448], ["P", "2i", 0.3814, 0.2306, 0.7013], ["O", "2i", 0.0896, 0.1936, 0.3449], ["O", "2i", 0.112, 0.6474, 0.9198], ["O", "2i", 0.1793, 0.1005, 0.7078], ["O", "2i", 0.1899, 0.447, 0.6508], ["O", "2i", 0.3125, 0.4336, 0.2084], ["O", "2i", 0.3819, 0.8205, 0.4355], ["O", "2i", 0.4912, 0.2401, 0.8823]], "relaxed_in": "r²SCAN+U (U = 2.5 eV on Fe)", "starting_structure": "a measured one from the Crystallography Open Database", "slab": {"atoms": 126, "thickness_A": 20.5, "surface_cell": {"a": 7.85, "b": 9.63, "gamma": 87.6}}}, "values": {"surface_energy_J_per_m2": null, "ionisation_energy_eV": null, "electron_affinity_eV": null}, "ground_state": {"method": "r²SCAN+U", "program": "dft", "energy_above_hull_meV_per_atom": 0, "magnetic_order": "ferrimagnetic"}, "notes_on_the_results": {"notes": ["More than 3.5 Å below the face, neighbouring atoms move 0.5 Å against each other as the slab relaxes, so it may no longer be a piece of this crystal. So its figures are unreliable, and none is given as a value.", "The remaining notes are on the crystal's structure and ground state.", "Its opposed Fe moments are equal, as in an antiferromagnet, and it counts as ferrimagnetic only because no symmetry relates their sites."], "on_the_method": {"known_error": "None applies, since it gives no value."}}, "run_times": {"this_property": ["The learned potential PET-OMat, first guess at the structure, which DFT may not use (21 atoms): 14 s on 4 vCPUs (AMD EPYC).", "The learned potential PET-OMat, screening and relaxations of candidate slabs, 3 runs (at most 96 atoms): from 4.7 min (1 face) to 12 min (13 faces) on 16 vCPUs (AMD EPYC), summing to 23 min.", "r²SCAN+U relaxation in a fixed cell, 7 runs (6 k-points, spin-polarised, cell with vacuum): from 1.9 min (84 atoms, 8 steps) to 5.5 min (84 atoms, 10 steps) on 16 vCPUs (Intel Xeon), summing to 27 min.", "r²SCAN+U single point, 13 runs (spin-polarised): from 12 s (42 atoms, 36 k-points) to 2.7 min (126 atoms, 9 k-points, cell with vacuum) on 16 vCPUs, summing to 14 min.", "r²SCAN+U single point with band energies, 4 runs (spin-polarised): from 9 s (21 atoms, 30 k-points, bands at 1 k-point) to 5.6 min (126 atoms, 9 k-points, bands at 17 k-points, cell with vacuum) on 16 vCPUs, summing to 11 min.", "HSE06 single point with band energies (21 atoms, 30 k-points, bands at 7 k-points, spin-polarised): 68 s on 16 vCPUs (Intel Xeon).", "HSE06 single point, 2 runs (84 atoms, spin-polarised, cell with vacuum): 76 s (2 k-points) and 4.2 min (4 k-points) on 16 vCPUs.", "Together these used 22 vCPU-hours.", "These runs were for 4 cuts of its faces together."]}}